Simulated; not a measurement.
{"series": "Scattering at the faces of TiSi2 (C54), with a thin quenched layer of Al2O3", "what_changes": "the face", "about": "These values are gathered from the members' own records, and the series may have further members that aren't given here. A pair of members is compared in the methods that have both. The methods disagree on it if two put it in opposite orders, each by more than any stated margin, and it's otherwise too close to tell if one is within that margin. Signs are counted likewise. A percentage is null where the mean size is within the margin. Agreement between methods doesn't show that they're right.", "quantities": [{"quantity": "drift_lost", "methods_and_checks": ["Plane-wave PAW DFT in the DFT code gave the probabilities with which the face reflects each Bloch state at the Fermi level of a half-infinite crystal into each other one. Boltzmann's equation then gave what that costs a current along the face, with the crystal's own band velocities and one mean free path for all states. Nothing is fitted. Structures were relaxed in r²SCAN (with rVV10 under a sheet), in cells about 1 nm wide, but for steps and ordered layers. A learned potential first relaxed any defects and roughness, and annealed or melted any cover that was laid at random, which may have ordered. All methods share those structures. Faces and their endings were chosen by their geometry, and not by their energies. drift_lost is 0 for a face that keeps every electron's velocity along it, and 1 for a diffuse one, and it passes 1 where electrons are turned back. One minus it is the specularity that gives a thick film the same resistivity under Fuchs' boundary condition on this crystal's own Fermi surface. That isn't the one that the free-electron formula would fit, nor the share that keeps its wavevector. The added resistivity times the thickness is for one such face on a film that is much thicker than the mean free path, and doesn't depend on that path. Both are means over the current's directions in the face, unless one is named. A point defect's cross-section is the rise in drift_lost over the flat bare face's, times the area for each defect. The atoms are frozen. Left out are roughness on scales beyond the cell, any conduction by surface states or by a covering layer itself, collisions while an electron lingers at the face, and a thin film's own quantised bands. This method missed its lab check. The main method differed from 14 measured rises in resistivity of thin single-crystal films, of 6 elemental metals, by a factor of 1.8 on average (all too low), with a guessed roughness or cover and the other face diffuse. In the one magnet it was over fourfold too low. It differed from 12 measured effects of covering or roughening a face by a factor of 2.0 on average, and on differences between one metal's covers did hardly better than predicting none. Nearly all of those measurements are from one laboratory. No compound has a firm check. Earlier calculations of scattering at faces missed too. For adsorbates in eight small cells, a cutoff of 570 eV, a thicker slab and a denser self-consistent mesh each moved drift_lost by at most 1.5%, four times the summed k-points by at most 3% (but one bare face's by 7%), and a deeper and finer relaxation by at most 6%. Cells 1.5 times as wide moved it by at most 3% for four rough faces and by +13% for an oxidised one, and raised four lone adsorbates' cross-sections by 0 to 23%. A smearing of 0.2 eV can itself change a face's reflections. Quantum wave packets, in tight-binding models fitted to DFT, were run on wide unrelaxed films 4 to 10 nm thick, with a lifetime of 15 fs. Their rise over the bulk's resistivity was the following multiple of this model's for the same finite film: 1.07 to 1.4 for rough Cu(111) and Cu(100), 1.4 to 1.6 for rough Rh(111), 1.6 to 2.4 for rough Mo(100), 0.8 to 0.9 for flat Cu(111), 1.2 to 1.3 for flat Rh(111), and 1.6 to 1.9 for flat Mo(100). On flat Cu(100) they gave a rise of 2 to 4%, where this model gives under 0.5%."], "members": [{"member": "TiSi2(001)", "note": "In this cell the flat bare face is reconstructed, with its outermost atoms 0.16 Å rms off the crystal's period. It may differ in another cell or when warm.", "r²SCAN": 0.548, "PBEsol": 0.551, "LAK": 0.552}, {"member": "TiSi2(010), ending in Si that lies 0.72 Å above the next layer, of Ti", "note": "In this cell the flat bare face is reconstructed, with 4 of its atoms over 0.8 Å from any of the crystal's sites. It may differ in another cell or when warm.", "r²SCAN": 0.823, "PBEsol": 0.822, "LAK": 0.836}], "agreement": {"margin": 0.02, "all methods": {"on_each_member's_sign": {"agree": 2, "disagree": 0}, "on_each_pair's_order": {"agree": 1, "disagree": 0}}, "PBEsol against r²SCAN": {"on_each_member's_sign": {"agree": 2, "disagree": 0}, "on_each_pair's_order": {"agree": 1, "disagree": 0}, "mean_difference": 0.001, "mean_absolute_difference_as_percent_of_the_mean_size": 0.3, "mean_absolute_difference_in_changes_between_members_as_percent_of_their_mean_size": 1.5}, "LAK against r²SCAN": {"on_each_member's_sign": {"agree": 2, "disagree": 0}, "on_each_pair's_order": {"agree": 1, "disagree": 0}, "mean_difference": 0.0085, "mean_absolute_difference_as_percent_of_the_mean_size": 1.2, "mean_absolute_difference_in_changes_between_members_as_percent_of_their_mean_size": 3.3}}}, {"quantity": "one face's added resistivity times the film's thickness, in µΩ cm nm", "methods_and_checks": ["Plane-wave PAW DFT in the DFT code gave the probabilities with which the face reflects each Bloch state at the Fermi level of a half-infinite crystal into each other one. Boltzmann's equation then gave what that costs a current along the face, with the crystal's own band velocities and one mean free path for all states. Nothing is fitted. Structures were relaxed in r²SCAN (with rVV10 under a sheet), in cells about 1 nm wide, but for steps and ordered layers. A learned potential first relaxed any defects and roughness, and annealed or melted any cover that was laid at random, which may have ordered. All methods share those structures. Faces and their endings were chosen by their geometry, and not by their energies. drift_lost is 0 for a face that keeps every electron's velocity along it, and 1 for a diffuse one, and it passes 1 where electrons are turned back. One minus it is the specularity that gives a thick film the same resistivity under Fuchs' boundary condition on this crystal's own Fermi surface. That isn't the one that the free-electron formula would fit, nor the share that keeps its wavevector. The added resistivity times the thickness is for one such face on a film that is much thicker than the mean free path, and doesn't depend on that path. Both are means over the current's directions in the face, unless one is named. A point defect's cross-section is the rise in drift_lost over the flat bare face's, times the area for each defect. The atoms are frozen. Left out are roughness on scales beyond the cell, any conduction by surface states or by a covering layer itself, collisions while an electron lingers at the face, and a thin film's own quantised bands. This method missed its lab check. The main method differed from 14 measured rises in resistivity of thin single-crystal films, of 6 elemental metals, by a factor of 1.8 on average (all too low), with a guessed roughness or cover and the other face diffuse. In the one magnet it was over fourfold too low. It differed from 12 measured effects of covering or roughening a face by a factor of 2.0 on average, and on differences between one metal's covers did hardly better than predicting none. Nearly all of those measurements are from one laboratory. No compound has a firm check. Earlier calculations of scattering at faces missed too. For adsorbates in eight small cells, a cutoff of 570 eV, a thicker slab and a denser self-consistent mesh each moved drift_lost by at most 1.5%, four times the summed k-points by at most 3% (but one bare face's by 7%), and a deeper and finer relaxation by at most 6%. Cells 1.5 times as wide moved it by at most 3% for four rough faces and by +13% for an oxidised one, and raised four lone adsorbates' cross-sections by 0 to 23%. A smearing of 0.2 eV can itself change a face's reflections. Quantum wave packets, in tight-binding models fitted to DFT, were run on wide unrelaxed films 4 to 10 nm thick, with a lifetime of 15 fs. Their rise over the bulk's resistivity was the following multiple of this model's for the same finite film: 1.07 to 1.4 for rough Cu(111) and Cu(100), 1.4 to 1.6 for rough Rh(111), 1.6 to 2.4 for rough Mo(100), 0.8 to 0.9 for flat Cu(111), 1.2 to 1.3 for flat Rh(111), and 1.6 to 1.9 for flat Mo(100). On flat Cu(100) they gave a rise of 2 to 4%, where this model gives under 0.5%."], "members": [{"member": "TiSi2(001)", "note": "In this cell the flat bare face is reconstructed, with its outermost atoms 0.16 Å rms off the crystal's period. It may differ in another cell or when warm.", "r²SCAN": 9.0, "PBEsol": 9.08, "LAK": 9.03}, {"member": "TiSi2(010), ending in Si that lies 0.72 Å above the next layer, of Ti", "note": "In this cell the flat bare face is reconstructed, with 4 of its atoms over 0.8 Å from any of the crystal's sites. It may differ in another cell or when warm.", "r²SCAN": 15.94, "PBEsol": 15.93, "LAK": 16.19}], "agreement": {"margin": 0.3, "all methods": {"on_each_member's_sign": {"agree": 2, "disagree": 0}, "on_each_pair's_order": {"agree": 1, "disagree": 0}}, "PBEsol against r²SCAN": {"on_each_member's_sign": {"agree": 2, "disagree": 0}, "on_each_pair's_order": {"agree": 1, "disagree": 0}, "mean_difference": 0.035, "mean_absolute_difference_as_percent_of_the_mean_size": 0.4, "mean_absolute_difference_in_changes_between_members_as_percent_of_their_mean_size": 1.3}, "LAK against r²SCAN": {"on_each_member's_sign": {"agree": 2, "disagree": 0}, "on_each_pair's_order": {"agree": 1, "disagree": 0}, "mean_difference": 0.14, "mean_absolute_difference_as_percent_of_the_mean_size": 1.1, "mean_absolute_difference_in_changes_between_members_as_percent_of_their_mean_size": 3.2}}}]}